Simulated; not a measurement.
{"formula": "CdCr2S4", "space_group": "Fd-3m", "property": "sound speeds, the Debye temperature, and rough estimates of the thermal conductivity", "method": {"name": "Christoffel's equation for sound, starting from the crystal as relaxed in r²SCAN+rVV10", "program": "dft", "run_in": "r²SCAN+rVV10", "by_quantity": ["Debye temperature, longitudinal speed of sound, transverse speed of sound: r²SCAN+rVV10, from the elastic constants"], "in_general": "The elastic constants, from strained cells in the ground state's own method, give the speeds and the Debye temperature. Cahill's model gives the conductivity of a glass, and Slack's formula a rough one for the crystal, with no scattering calculated and the anharmonicity guessed from Poisson's ratio. In our test on 51 measured crystals, with r²SCAN's elastic constants, Slack's was typically off by a factor of 2.6, either way. The ground state's own program gives the stresses. Our own scripts fit the elastic constants to them, and apply the published formulas."}, "structure": {"origin_choice": 2, "cell": {"a": 10.245}, "sites": [["Cd", "8a", 0.125, 0.125, 0.125], ["Cr", "16d", 0.5, 0.5, 0.5], ["S", "32e", 0.265, 0.265, 0.265]], "relaxed_in": "r²SCAN+rVV10", "starting_structure": "a measured one from the Crystallography Open Database"}, "values": {"longitudinal_sound_speed_of_a_polycrystal_in_km/s": 5.68, "shear_sound_speed_of_a_polycrystal_in_km/s": 2.81, "Debye_mean_of_the_sound_speeds_in_km/s": 3.12, "highest_sound_speed_in_any_direction_in_km/s": 6.0, "lowest_sound_speed_in_any_direction_in_km/s": 2.23, "acoustic_impedance_of_a_polycrystal_in_MRayl": 24.2, "Debye_temperature_from_the_elastic_constants_in_K": 347, "least_lattice_thermal_conductivity_at_300_K_by_Cahill's_model_in_W/(m_K)": 0.79, "lattice_thermal_conductivity_at_300_K_by_Slack's_formula_in_W/(m_K)": 2.3}, "notes_on_the_results": {"notes": ["Sound, from the elastic constants by the DFT code's r²SCAN+rVV10: in a polycrystal 5.68 km/s lengthwise and 2.81 in shear, from a bulk modulus of 92.6 GPa, a shear modulus of 33.6 GPa and a density of 4.26 g/cm³. Its acoustic impedance is 24.2 MRayl.", "The three waves' speeds in km/s are 5.33, 3.27 and 3.27 along a. Over all directions they range from 2.23 to 6.00.", "Debye temperature: 347 K, from a mean speed of 3.12 km/s, which is over the single crystal's directions and weights the slowest waves most.", "Cahill's model gives 0.79 W/(m K) at 300 K for the conductivity that its lattice would have as a glass, which is roughly the least that it could have.", "Slack's formula gives 2.3 W/(m K) at 300 K, for 14 atoms in the primitive cell and a Grüneisen parameter of 2.04, which is only guessed from Poisson's ratio, 0.34. No scattering of phonons was calculated."]}, "run_times": {"this_calculation": ["r²SCAN+rVV10 relaxation in a fixed cell for the elastic constants, 3 runs (14 atoms, 4×4×4 k-mesh, spin-polarised): from 14 s (1 step) to 52 s (4 steps) on 16 vCPUs, summing to 1.8 min."]}}